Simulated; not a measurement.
{"formula": "Ag2CuCdCl6", "space_group": "P1", "property": "band gap", "method": {"name": "HSE06, without phonons or spin–orbit coupling", "program": "dft", "known_error": "In our tests on 44 magnetic insulators of 3d metals, HSE06 missed the measured gap, mostly an edge of absorption, by 0.7 eV on average, and was usually too wide."}, "notes": ["Whether the gap is direct is judged in the zone of the magnetic cell, which is twice as large as the crystal's primitive cell and folds its bands.", "The remaining notes are on the crystal's structure and ground state.", "r²SCAN binds monovalent Cu in halides too weakly against divalent Cu and the metal, by 0.3 to 0.5 eV for each Cu atom in our tests against measurement. So it makes the real CuCl, CuBr and CuI unstable, and halides with less Cu too stable.", "r²SCAN can choose the wrong magnetic order, or give one to a crystal that really has none."], "values": {"band_gap_eV": 1.92, "gap_type": "indirect", "least_direct_gap_eV": 2.01, "sizes_of_the_largest_moments_within_atomic_spheres_μB": {"Cu": 0.66}}, "structure": {"cell": {"a": 6.554, "b": 6.605, "c": 6.796, "alpha": 62.65, "beta": 90.08, "gamma": 63.8}, "sites": [["Ag", "1a", 0, 0, 0], ["Ag", "1a", 0.4814, 0.0222, 0.5026], ["Cu", "1a", 0.199, 0.5796, 0.6312], ["Cd", "1a", 0.7009, 0.5771, 0.1369], ["Cl", "1a", 0.0935, 0.4689, 0.3847], ["Cl", "1a", 0.3025, 0.7131, 0.8555], ["Cl", "1a", 0.4204, 0.7237, 0.3886], ["Cl", "1a", 0.5912, 0.0541, 0.8761], ["Cl", "1a", 0.8129, 0.1015, 0.347], ["Cl", "1a", 0.9669, 0.4545, 0.8554]], "relaxed_in": "r²SCAN", "starting_structure": "a calculated one from the Alexandria database"}, "ground_state": {"method": "r²SCAN", "program": "dft", "energy_above_hull_meV_per_atom": 44, "band_gap_eV": 0.61, "magnetic_order": "antiferromagnetic"}, "run_times": {"this_property": ["HSE06 single point with band energies (20 atoms, 18 k-points, bands at 8 k-points, spin-polarised): 2.1 min on 16 vCPUs (Intel Xeon)."]}}